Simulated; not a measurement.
{"formula": "Tm6ReO12", "space_group": "R-3", "property": "Bader charges", "method": {"name": "r²SCAN, with Bader's analysis of the density", "program": "our DFT code", "known_error": "In our tests on ten compounds of lanthanides with 4f in the core, our DFT code's charge on the lanthanide was 0.03 to 0.08 e higher than VASP's, and no other element's differed by more."}, "notes": ["Sites are numbered by element in the order of the structure's list, and are given only where an element's atoms differ by 0.05 e or more.", "A Bader charge is not an oxidation state: in a salt it's usually smaller, and in an alloy it also counts how the atoms share the space.", "Our own script averages the atoms' charges, and gives any maximum of the density on a bond between two like atoms of a non-metal or metalloid to those atoms.", "The values leave out spin–orbit coupling.", "The remaining notes are on the crystal's structure and ground state.", "Tm is calculated as trivalent, with its 4f electrons held in the core, so their moment and levels are left out. Its PAW file is pslibrary's, regenerated with an added f projector that was set by agreement with VASP.", "Tm's empty 4f level may really lie below the conduction band, and narrow the gap.", "The ground state's values with spin–orbit coupling are our DFT code's without it, plus the changes that VASP finds in r²SCAN, since our DFT code can't add it with our PAW files that hold 4f electrons in the core.", "The magnetic orders were compared without spin–orbit coupling, which is strong on Re, and can change which is lowest.", "r²SCAN can choose the wrong magnetic order, or give one to a crystal that really has none."], "caution": "The crystal's structure or ground state is in some doubt; see the notes after the results.", "values": {"mean_charges_e": {"Tm": 2.2, "Re": 2.88, "O": -1.34}, "charges_of_unlike_sites_e": {"O1": -1.42, "O2": -1.26}, "mean_basin_volumes_Å3": {"Tm": 12.2, "Re": 9.7, "O": 13.3}}, "structure": {"cell": {"a": 9.605, "c": 9.116}, "sites": [["Tm", "18f", 0.0405, 0.2536, 0.6433], ["Re", "3a", 0, 0, 0], ["O", "18f", 0.0315, 0.2221, 0.3992], ["O", "18f", 0.0368, 0.1863, 0.8882]], "relaxed_in": "r²SCAN", "starting_structure": "a measured one from the Crystallography Open Database"}, "ground_state": {"method": "r²SCAN", "program": "our DFT code", "energy_above_hull_meV_per_atom": 0, "magnetic_order_without_4f_moments": "ferromagnetic", "kind_of_order_is_decided_in_this_method": false}, "notes_on_the_results": {"notes": ["The remaining notes are on the crystal's structure and ground state.", "The magnetic order is undecided, since the lowest states are too close to rank with confidence.", "Without a U, the gap in r²SCAN of a compound with moments on an open d shell can be several times too narrow."]}, "run_times": {"this_property": ["Our DFT code, r²SCAN single point with Bader charges (19 atoms, 160 k-points, spin-polarised): 21 s on 16 vCPUs (AMD EPYC)."]}}